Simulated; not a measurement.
{"formula": "BS2F3", "space_group": "C2/c", "property": "Seebeck coefficient against doping and temperature", "of": {"carriers": "electrons"}, "method": {"name": "Boltzmann equation at a constant relaxation time, on HSE06's bands with spin–orbit coupling, as our own script fitted them to its levels and r²SCAN's", "program": "The DFT code and BoltzTraP2 26.3.1", "known_error": "In our only tests with gaps over 1 eV in r²SCAN, on three oxides and TiCoSb, whose gaps reach 2.2 eV, it fell short of all 14 measured coefficients, typically by a third."}, "notes": ["BoltzTraP2 interpolated the bands from 428 k-points that symmetry leaves distinct, and misses further points near the edges by about 1 meV.", "Each mass is that of one parabolic band with as many electrons and the same conductivity or Seebeck coefficient.", "The values without an axis are for grains of all orientations side by side. In so low a symmetry the axes are the conductivity's principal ones, which are found anew at each doping and temperature.", "While one sign of carrier conducts, the coefficient depends on how the relaxation time changes with energy, and not on its length. The second set of values has scattering in proportion to the density of states, which in doped crystals missed measurements by more, nearly always falling short, and sometimes had the wrong sign.", "Doping only moves the Fermi level in the static crystal's bands, which is crude at 10²¹ per cm³. Phonon drag and polarons are left out, and whether the crystal can be so doped or so heated isn't calculated.", "The remaining notes are on the crystal's structure and ground state.", "The gap of a halide in r²SCAN+rVV10 is typically 25 to 35% too narrow, by our tests."], "caution": "Some of these results are doubtful; see the notes after them.", "values": {"net_doping_per_cm3": [1e+18, 1e+19, 1e+20, 1e+21], "seebeck_coefficient_microvolt_per_K": {"300 K": [-695, -497, -300, -116], "600 K": [-764, -566, -368, -174], "900 K": [-797, -599, -401, -203]}, "seebeck_coefficient_with_scattering_by_density_of_states_microvolt_per_K": {"300 K": [-658, -460, -266, -96], "600 K": [-738, -539, -342, -151], "900 K": [-776, -578, -380, -184]}, "seebeck_coefficient_by_axis_microvolt_per_K": {"best conducting": {"300 K": [-686, -487, -290, -110], "600 K": [-757, -559, -361, -169], "900 K": [-793, -594, -396, -200]}, "second": {"300 K": [-701, -503, -306, -120], "600 K": [-770, -572, -374, -180], "900 K": [-803, -605, -407, -209]}, "third": {"300 K": [-705, -506, -309, -120], "600 K": [-768, -570, -371, -174], "900 K": [-796, -597, -398, -198]}}, "conductivity_over_relaxation_time_1e18_per_ohm_m_s": {"300 K": [0.012, 0.12, 1.2, 11], "600 K": [0.01, 0.1, 1.0, 9.4], "900 K": [0.0088, 0.088, 0.88, 8.3]}, "conductivity_over_relaxation_time_by_axis_1e18_per_ohm_m_s": {"best conducting": {"300 K": [0.015, 0.15, 1.5, 13], "600 K": [0.012, 0.12, 1.2, 11], "900 K": [0.01, 0.1, 1.0, 9.7]}, "second": {"300 K": [0.012, 0.12, 1.2, 11], "600 K": [0.011, 0.11, 1.1, 10], "900 K": [0.0097, 0.097, 0.96, 9.2]}, "third": {"300 K": [0.008, 0.08, 0.8, 7.6], "600 K": [0.0072, 0.072, 0.72, 6.8], "900 K": [0.0063, 0.063, 0.63, 5.9]}}, "fermi_level_above_the_conduction_band_bottom_eV": {"300 K": [-0.15, -0.09, -0.02, 0.06], "600 K": [-0.35, -0.23, -0.11, 0.03], "900 K": [-0.56, -0.39, -0.21, -0.01]}, "conductivity_mass_in_electron_masses": {"300 K": [2.4, 2.4, 2.4, 2.7], "600 K": [2.8, 2.8, 2.8, 3.0], "900 K": [3.2, 3.2, 3.2, 3.4]}, "seebeck_mass_in_electron_masses": {"300 K": [4.8, 4.8, 4.7, 4.3], "600 K": [4.1, 4.1, 4.1, 3.8], "900 K": [3.5, 3.5, 3.5, 3.3]}, "highest_power_factor_over_relaxation_time_1e10_W_per_m_K2_s": {"300 K": 16, "600 K": 28, "900 K": 34}, "doping_at_that_power_factor_per_cm3": {"300 K": 5e+20, "600 K": 1e+21, "900 K": 1e+21}, "seebeck_coefficient_at_that_power_factor_microvolt_per_K": {"300 K": -167, "600 K": -174, "900 K": -203}, "gap_of_these_bands_eV": 3.36}, "structure": {"cell": {"a": 8.245, "b": 9.477, "c": 5.752, "beta": 104.52}, "sites": [["B", "4e", 0, 0.0995, 0.25], ["S", "8f", 0.0636, 0.4195, 0.9196], ["F", "4e", 0, 0.9595, 0.25], ["F", "8f", 0.1411, 0.1671, 0.332]], "relaxed_in": "r²SCAN+rVV10", "starting_structure": "a calculated one from the Alexandria database"}, "ground_state": {"method": "r²SCAN+rVV10", "program": "dft", "energy_above_hull_meV_per_atom": 57, "magnetic_order": "none"}, "notes_on_the_results": {"notes": ["The bands are r²SCAN's, corrected by a fit to HSE06's own levels at 56 k-points. Near the edges the fit misses a point that is left out of it by about 2 meV, on average.", "The bands have a gap of 3.36 eV, against a gap of 2.56 eV in r²SCAN with spin–orbit coupling.", "Within 0.3 eV of their bottom, the conduction bands have minima at the zone-boundary point k = (0, 1, 0) (one valley) and at the zone-boundary point k = (0, 1, 0) (one valley, 0.08 eV higher). Here k is in the reciprocal axes of the conventional cell. Valleys with a barrier of under 15 meV between them count as one.", "The highest power factor is sought among the dopings of 10¹⁷ to 10²¹ per cm³ that give the coefficient the carriers' own sign, and leave the Fermi level within 0.5 eV of the gap. At 600 and 900 K it is still rising at one of those limits.", "The remaining notes are on the crystal's structure and ground state.", "The crystal's relaxation moved far from the starting structure."]}, "run_times": {"this_property": ["r²SCAN single point, 2 runs (12 atoms): 6 s (40 k-points) and 13 s (200 k-points) on 4 vCPUs (AMD EPYC).", "r²SCAN single point with band energies (12 atoms, 40 k-points, bands at 91 k-points): 6 s on 16 vCPUs (AMD EPYC).", "r²SCAN single point with band energies (12 atoms, 40 k-points, bands at 5 k-points): 6 s on 4 vCPUs (AMD EPYC).", "r²SCAN+SOC single point with band energies, 6 runs (12 atoms, 40 k-points): from 4 s (bands at 11 k-points) to 34 s (bands at 168 k-points) on 16 vCPUs, summing to 84 s.", "Gaussian-process model of a hybrid's correction to the bands, 3 runs: 1 s each on 4 vCPUs (AMD EPYC), summing to 3 s.", "HSE06+SOC single point with band energies, 2 runs (12 atoms, 24 k-points, light settings): 90 s (bands at 20 k-points) and 2.5 min (bands at 25 k-points) on 16 vCPUs (Intel Xeon).", "BoltzTraP2, band interpolation and Boltzmann transport (12 atoms, 5 bands, 428 irreducible k-points): 4 s on 4 vCPUs (AMD EPYC).", "BoltzTraP2, band interpolation and search for valleys (12 atoms, 5 bands, 428 irreducible k-points): 2 s on 4 vCPUs (AMD EPYC).", "Together these used 89 vCPU-minutes."]}}